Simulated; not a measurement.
{"formula": "Na5GdMo4O16", "space_group": "I4_1/a", "property": "Bader charges", "method": {"name": "r²SCAN, with Bader's analysis of the density", "program": "our DFT code", "known_error": "In our tests on over 100 crystals, our DFT code's and VASP's mean charges of an element differed by 0.01 e in the median, and by about 0.3 e at most, in perchlorates, where our DFT code's match a calculation with all the electrons."}, "notes": ["Sites are numbered by element in the order of the structure's list, and are given only where an element's atoms differ by 0.05 e or more.", "A Bader charge is not an oxidation state: in a salt it's usually smaller, and in an alloy it also counts how the atoms share the space.", "Our own script averages the atoms' charges, and gives any maximum of the density on a bond between two like atoms of a non-metal or metalloid to those atoms.", "The remaining notes are on the crystal's structure and ground state.", "In a wide-gap oxide of Ti, V, Nb, Ta, Mo or W, the gap in r²SCAN is typically 0 to 15% below the measured edge of absorption, by our tests.", "r²SCAN can choose the wrong magnetic order, or give one to a crystal that really has none."], "caution": "The crystal's structure or ground state is in some doubt; see the notes after the results.", "structure": {"origin_choice": 2, "cell": {"a": 11.432, "c": 11.368}, "sites": [["Na", "4a", 0, 0.25, 0.125], ["Na", "16f", 0.1215, 0.0459, 0.843], ["Gd", "4b", 0, 0.25, 0.625], ["Mo", "16f", 0.0943, 0.0686, 0.3611], ["O", "16f", 0.0297, 0.3983, 0.2746], ["O", "16f", 0.061, 0.3636, 0.7913], ["O", "16f", 0.0838, 0.4313, 0.562], ["O", "16f", 0.1803, 0.4656, 0.9822]], "relaxed_in": "r²SCAN", "starting_structure": "a calculated one from the Materials Project"}, "values": {"mean_charges_e": {"Na": 0.9, "Gd": 2.27, "Mo": 2.73, "O": -1.11}, "charges_of_unlike_sites_e": {"O1": -1.1, "O2": -1.12, "O3": -1.15, "O4": -1.06}, "mean_basin_volumes_Å3": {"Na": 8.9, "Gd": 13.9, "Mo": 10.3, "O": 16.8}}, "ground_state": {"method": "r²SCAN", "program": "our DFT code", "energy_above_hull_meV_per_atom": 0, "magnetic_order": "ferromagnetic", "kind_of_order_is_decided_in_this_method": false}, "notes_on_the_results": {"notes": ["The remaining notes are on the crystal's structure and ground state.", "The magnetic order is undecided, since the lowest states are too close to rank with confidence."]}, "run_times": {"this_property": ["Our DFT code, r²SCAN single point with Bader charges (52 atoms, 4×4×4 k-mesh, spin-polarised): 98 s on 16 vCPUs (AMD EPYC)."]}}